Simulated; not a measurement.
{"formula": "VCo3Pt12", "space_group": "P4/mmm", "property": "electric field gradients and quadrupole couplings", "method": {"name": "r²SCAN", "program": "dft", "known_error": "These runs use the DFT code's usual PAW data, as the ground state did."}, "notes": ["The gradients are for atoms at rest. Vzz is the tensor's principal value of largest size. A coupling is the size of eQVzz/h, for the isotope's tabulated quadrupole moment Q (Stone, IAEA, INDC(NDS)-0833, 2021). A site's number counts its element's sites in the structure's order.", "Spin–orbit coupling is left out, which can move the gradients at and beside Pt. In our tests it moved some heavy elements' by next to nothing, and Bi's in Bi₂Se₃ by over half.", "The gradients are those of the magnetic state, whose order, uneven filling of the orbitals or slight distortion can give a site a gradient or an asymmetry that the structure's symmetry forbids. Where it makes a site's atoms differ, the largest is given. An NQR line leaves out the hyperfine field of that order, which would split it.", "The remaining notes are on the crystal's structure and ground state.", "r²SCAN puts the magnetic metals Cr, Fe and Co too low in energy beside many of their compounds, so one that has been made can seem unstable, most of all where that element is among its competing phases.", "r²SCAN can give a metal moments that are too large, or that the real one lacks, and can choose the wrong order."], "caution": "Some of these results are doubtful; see the notes after them.", "structure": {"cell": {"a": 3.876, "c": 15.507}, "sites": [["V", "1a", 0, 0, 0], ["Co", "1b", 0, 0, 0.5], ["Co", "2g", 0, 0, 0.2525], ["Pt", "1c", 0.5, 0.5, 0], ["Pt", "1d", 0.5, 0.5, 0.5], ["Pt", "2h", 0.5, 0.5, 0.2501], ["Pt", "4i", 0, 0.5, 0.1244], ["Pt", "4i", 0, 0.5, 0.3752]], "relaxed_in": "r²SCAN", "starting_structure": "a calculated one from the Alexandria database"}, "values": {"sites": {"V": {"Vzz_1e21_V_per_m2": -2.26, "asymmetry": 0.0, "isotope": "51V", "quadrupole_coupling_size_MHz": 2.84, "highest_NQR_line_MHz": 0.608}, "Co1": {"Vzz_1e21_V_per_m2": -0.19, "asymmetry": 0.0, "isotope": "59Co", "quadrupole_coupling_size_MHz": 1.98, "highest_NQR_line_MHz": 0.424}, "Co2": {"Vzz_1e21_V_per_m2": 1.09, "asymmetry": 0.0, "isotope": "59Co", "quadrupole_coupling_size_MHz": 11.1, "highest_NQR_line_MHz": 2.37}, "Pt1": {"Vzz_1e21_V_per_m2": -8.94, "asymmetry": 0.0, "Vzz_axis": "along c"}, "Pt2": {"Vzz_1e21_V_per_m2": -6.52, "asymmetry": 0.0, "Vzz_axis": "along c"}, "Pt3": {"Vzz_1e21_V_per_m2": -3.76, "asymmetry": 0.0, "Vzz_axis": "along c"}, "Pt4": {"Vzz_1e21_V_per_m2": -5.34, "asymmetry": 0.07, "Vzz_axis": "at right angles to c"}, "Pt5": {"Vzz_1e21_V_per_m2": -5.45, "asymmetry": 0.16, "Vzz_axis": "at right angles to c"}}}, "ground_state": {"method": "r²SCAN", "program": "dft", "energy_above_hull_meV_per_atom": 4, "magnetic_order": "ferromagnetic", "kind_of_order_is_decided_in_this_method": false}, "notes_on_the_results": {"notes": ["At Pt3, a coarser mesh of k-points changes the gradient by 5%.", "By Löwdin's projections in the DFT code, Pt1's d orbitals hold 8.93 electrons, and dxy + dx²−y² − (dxz + dyz)/2 − dz² is +0.01, with z along the axis of Vzz; Pt2's d orbitals hold 8.98 electrons, and dxy + dx²−y² − (dxz + dyz)/2 − dz² is +0.09, with z along the axis of Vzz; Pt5's d orbitals hold 8.98 electrons, and dxy + dx²−y² − (dxz + dyz)/2 − dz² is +0.08, with z along the axis of Vzz. These counts move charge from anions to cations, so they compare only between sites with like neighbours, and to about 0.03 electron. A positive imbalance makes Vzz more positive, but uneven p orbitals, which aren't counted, often outweigh it.", "The gradient at Pt1, Pt2, Pt3, Pt4 and Pt5 is what is left of large parts that cancel.", "At V, Co1 and Co2, a coarser mesh of k-points may change the gradient by up to a quarter, or by 0.04 × 10²¹ V/m² where it is small.", "We haven't compared a gradient at Pt1, Pt2, Pt3, Pt4 and Pt5 with measurement, so the known error doesn't cover it.", "The remaining notes are on the crystal's structure and ground state.", "The magnetic order is undecided, since the lowest states are too close to rank with confidence."]}, "run_times": {"this_property": ["r²SCAN single point with electric field gradients (16 atoms, 768 k-points, spin-polarised): 2.3 min on 16 vCPUs (Intel Xeon).", "r²SCAN single point with electric field gradients on a coarser k-mesh as a check (16 atoms, 392 k-points, spin-polarised): 3.2 min on 4 vCPUs (Intel Xeon).", "r²SCAN single point (16 atoms, 864 k-points, spin-polarised): 2.6 min on 16 vCPUs (Intel Xeon).", "Together these used 91 vCPU-minutes."]}}